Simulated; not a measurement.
{"formula": "TlSbO3", "space_group": "R-3", "property": "Mössbauer parameters", "of": {"nucleus": "121Sb"}, "method": {"name": "r²SCAN+rVV10", "program": "dft", "known_error": "In our tests its isomer shifts missed 16 measured ones by 0.5 mm/s on average, and its quadrupole couplings missed 83 measured ones of various elements, three of them Sb's, by 10% in the median."}, "notes": ["The parameters are for atoms at rest. Velocities are for the γ ray of 37.13 keV. The coupling is eQVzz, for the ground level's tabulated quadrupole moment Q of −543 mb (Stone, IAEA, INDC(NDS)-0833, 2021).", "The isomer shift is against InSb, from the density at the nucleus by a straight line that is fitted to the measured shifts of 16 sites. In our tests that line put InSb itself at +0.47 mm/s, and not at zero. How well it ranks similar crystals hasn't been tested.", "Spin–orbit coupling is left out, which can move the gradients at and beside Tl and Sb. In our tests it moved some heavy elements' by next to nothing, and Bi's in Bi₂Se₃ by over half.", "The remaining notes are on the crystal's structure and ground state.", "The gap in r²SCAN+rVV10 is typically 20 to 30% too narrow, by our tests."], "values": {"sites": {"Sb": {"isomer_shift_mm_per_s": 7.75, "quadrupole_coupling_mm_per_s": -1.82, "Vzz_1e21_V_per_m2": 4.16, "asymmetry": 0, "Vzz_axis": "along c"}}}, "structure": {"cell": {"a": 5.322, "c": 21.064}, "sites": [["Tl", "6c", 0, 0, 0.1248], ["Sb", "6c", 0, 0, 0.3335], ["O", "18f", -0.0001, 0.381, 0.0526]], "relaxed_in": "r²SCAN+rVV10", "starting_structure": "a calculated one from the Materials Project"}, "ground_state": {"method": "r²SCAN+rVV10", "program": "dft", "energy_above_hull_meV_per_atom": 0, "magnetic_order": "none"}, "notes_on_the_results": {"notes": ["By Löwdin's projections, Sb's valence shell holds 1.00 s and 1.77 p electrons, of which the p orbital along the axis of Vzz holds 0.58 electrons, and the two across it 0.59 each on average. These counts move charge from anions to cations, so they compare only between sites with like neighbours, and to about 0.03 electron. In our tests an imbalance of under 0.2 electron followed the gradient poorly. In a few test crystals an s electron was worth about −19 mm/s of shift, and a p electron +1."]}, "run_times": {"this_property": ["r²SCAN+rVV10 single point with electric field gradients (10 atoms, 245 k-points): 14 s on 4 vCPUs (AMD EPYC).", "r²SCAN+rVV10 single point (10 atoms, 245 k-points): 15 s on 4 vCPUs (AMD EPYC).", "Together these used 1.9 vCPU-minutes."]}}